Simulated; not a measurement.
{"formula": "CsKSiSe3", "space_group": "C2/m", "property": "relaxed structure and formation energy", "method": {"name": "r²SCAN+rVV10", "program": "dft"}, "notes": ["The hull is built from a list of measured and predicted phases of these elements, in the same method. Most of those were relaxed by a learned potential and then loosely by DFT, which in a few left the potential's cell as it was.", "A label such as Se1 counts that element's sites, in the structure's order.", "The formation energy is relative to bcc Cs, bcc K, diamond Si and trigonal Se.", "Our list of phases has no other structure of this formula, so none was compared.", "The gap in r²SCAN+rVV10 is typically 20 to 30% too narrow, by our tests."], "values": {"formation_energy_eV_per_atom": -1.158, "energy_above_hull_meV_per_atom": 1, "cohesive_energy_eV_per_atom": 3.6, "band_gap_eV": 2.37, "gap_is_direct": false, "least_direct_gap_eV": 2.44, "density_g_per_cm3": 3.66, "volume_Å3_per_atom": 33.05, "magnetic_order": "none", "dimensions_of_bonding": 3, "is_polar": false, "nearest_neighbours_Å": {"Si–Se": 2.21, "K–Se": 3.25, "Cs–Se": 3.55}, "neighbours": {"Cs": "7 Se at 3.55 to 3.86 Å [distorted CsSe₇ pentagonal bipyramid; 2 more Se at 4.46 Å]", "K": "7 Se at 3.25 to 3.61 Å", "Si": "4 Se (1 at 2.21, 1 at 2.22 and 2 at 2.36 Å) [SiSe₄ tetrahedron, angles 94 to 116°]", "Se1": "2 Si at 2.36 Å (86° apart), 2 K at 3.61 Å and 2 Cs at 3.86 Å", "Se2": "1 Si at 2.21 Å, 3 K (1 at 3.28 and 2 at 3.59 Å) and 2 Cs at 3.55 and 3.64 Å", "Se3": "1 Si at 2.22 Å, 2 K at 3.25 and 3.28 Å and 3 Cs (1 at 3.60 and 2 at 3.62 Å)"}, "shortest_distances_of_other_pairs_Å": {"Si–Si": 3.21, "K–Si": 3.85}, "lowest_mixture_of_other_formulas": [{"formula": "Cs2SiSe3", "space_group": "C2/m", "share_of_atoms": 0.5, "formation_energy_eV_per_atom": -1.188, "structure_is_by_analogy": true}, {"formula": "K2SiSe3", "space_group": "P-1", "share_of_atoms": 0.5, "formation_energy_eV_per_atom": -1.129, "structure_is_by_analogy": true}], "energy_above_that_mixture_meV_per_atom": 1}, "structure": {"cell": {"a": 13.843, "b": 7.129, "c": 10.082, "beta": 127.14}, "sites": [["Cs", "4i", 0.1995, 0, 0.8207], ["K", "4i", 0.4168, 0, 0.6369], ["Si", "4i", 0.1226, 0, 0.1876], ["Se", "4g", 0, 0.2423, 0], ["Se", "4i", 0.1201, 0, 0.405], ["Se", "4i", 0.3051, 0, 0.2464]], "relaxed_in": "r²SCAN+rVV10", "before_relaxation": {"source": "a calculated one from the Open Quantum Materials Database", "space_group": "P-1", "cell": {"a": 7.274, "b": 7.93, "c": 8.997, "alpha": 75.79, "beta": 68.01, "gamma": 63.56}, "sites": [["Cs", "2i", 0.2126, 0.4242, 0.1797], ["K", "2i", 0.3975, 0.8015, 0.3792], ["Si", "2i", 0.1208, 0.9429, 0.8177], ["Se", "2i", 0.137, 0.1598, 0.6055], ["Se", "2i", 0.2398, 0.9864, 0.013], ["Se", "2i", 0.2804, 0.6393, 0.7611]]}}, "notes_on_the_results": {"notes": ["DFT reaches this structure both by itself and after a learned potential has taken the relaxation's first steps. No distortion of lower symmetry was looked for, except any that an order of spins or orbitals brings, so the crystal may be unstable against one.", "The crystal's relaxation began in space group P-1 with 12 atoms in the primitive cell, and ended within 0.03 Å of the higher symmetry of space group C2/m.", "Through its 4 Se, Si shares an edge with 1 Si. That count leaves out Cs and K.", "No moments survive from a start with parallel spins.", "The band gap is indirect, from Γ to the zone-boundary point k = (1, 0, −0.5). The least direct gap lies at the zone-boundary point k = (1, 0, −0.5). Here k is in the reciprocal axes of the conventional cell."], "on_the_method": {"known_error": "On compounds with a large volume per atom in our tests, it missed measured formation enthalpies by 0.06 eV per atom and volumes by 1.7% on average. Its competing phases and elements may have used any of our builds. Put on one zero, their energies agreed within 0.13 meV per atom in nine of ten, but about one magnetic run in fifty ended in another state."}}, "run_times": {"relaxation_and_ground_state": ["The learned potential PET-MAD, first guess at the structure, which DFT may not use (12 atoms): 15 s on 4 vCPUs (AMD EPYC).", "r²SCAN+rVV10 single point, 2 runs (12 atoms, 36 k-points, spin-polarised): 5 to 7 s each on 16 vCPUs (AMD EPYC).", "r²SCAN+rVV10 relaxation, 4 runs (12 atoms): from 7 s (36 k-points, 6 steps) to 21 s (120 k-points, 2 steps) on 16 vCPUs, summing to 54 s.", "r²SCAN+rVV10 single point with band energies, 3 runs (12 atoms, 36 k-points): from 9 s (bands at 15 k-points) to 24 s (bands at 120 k-points) on 16 vCPUs (Intel Xeon), summing to 43 s.", "Together these used 30 vCPU-minutes."]}}